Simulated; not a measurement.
{"formula": "Ca3Co2Ge4", "space_group": "C2/m", "property": "plasma frequency and Fermi velocity", "method": {"name": "r²SCAN", "program": "The DFT code and BoltzTraP2 26.3.1", "known_error": "In our tests on 28 metals, its plasma frequencies missed the measured ones by 13% in the median and were mostly too high, most of all in the magnets Fe and FeSn, at 1.7 and 2.6 times the measured."}, "notes": ["BoltzTraP2 interpolated the bands from 2466 irreducible k-points. The sums over the Fermi surface are at 300 K, without spin–orbit coupling, averaged over magnetic domains. The plasma frequency is Drude's, unscreened. All electrons are taken to have one mean free path λ, which isn't calculated. Correlations that make electrons heavier are left out.", "These are the figures of the magnetic order that is given, and can change much with that order.", "The remaining notes are on the crystal's structure and ground state.", "r²SCAN puts the magnetic metals Cr, Fe and Co too low in energy beside many of their compounds, so one that has been made can seem unstable, most of all where that element is among its competing phases.", "A non-collinear magnetic order, of which none was calculated, may be lower.", "r²SCAN can give a metal moments that are too large, or that the real one lacks, and can choose the wrong order."], "caution": "The crystal's structure or ground state is in some doubt; see the notes after the results.", "structure": {"cell": {"a": 10.945, "b": 4.179, "c": 8.083, "beta": 106.33}, "sites": [["Ca", "2a", 0, 0, 0], ["Ca", "4i", 0.3866, 0, 0.3093], ["Co", "4i", 0.3076, 0, 0.6377], ["Ge", "4i", 0.1134, 0, 0.4059], ["Ge", "4i", 0.2811, 0, 0.9175]], "relaxed_in": "r²SCAN", "starting_structure": "a calculated one from the Alexandria database"}, "values": {"plasma_frequency_eV": 1.82, "rms_fermi_velocity_1e5_m_per_s": 2.29, "resistivity_times_mean_free_path_1e-16_ohm_m2": 37.1, "lowest_plasma_frequency_eV": 1.53, "highest_plasma_frequency_eV": 2.09, "resistivity_times_mean_free_path_along_best_axis_1e-16_ohm_m2": 28.3, "resistivity_times_mean_free_path_along_worst_axis_1e-16_ohm_m2": 50.5}, "ground_state": {"method": "r²SCAN", "program": "dft", "energy_above_hull_meV_per_atom": 61, "magnetic_order": "antiferromagnetic"}, "notes_on_the_results": {"notes": ["The plasma frequency is 2.09 eV along b, 1.80 at 3° from [10−1] and 1.53 at 20° from [101], with a root mean square of 1.82. On their own k-mesh, these sums have 0.48 states per eV and atom at the Fermi level.", "The resistivity times λ is 28.3 × 10⁻¹⁶ Ω m² along b, 39.1 at 7° from [10−1] and 50.5 at 10° from [101], with a harmonic mean of 37.1.", "The remaining notes are on the crystal's structure and ground state.", "In its magnetic order, a distortion strains the crystal by up to 0.2% and shifts atoms by up to 0.02 Å, which is averaged out in the structure that is given."]}, "run_times": {"this_property": ["r²SCAN single point with band energies, 12 runs (18 atoms, 270 k-points, spin-polarised): from 87 s (bands at 309 k-points) to 2.8 min (bands at 493 k-points) on 16 vCPUs (AMD EPYC), summing to 25 min.", "BoltzTraP2, band interpolation and Boltzmann transport, 4 runs (18 atoms, 16 bands): from 4 s (122 irreducible k-points) to 42 s (2,466 irreducible k-points) on 4 vCPUs (AMD EPYC), summing to 58 s.", "Together these used 6.7 vCPU-hours."]}}